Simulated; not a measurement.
{"formula": "LaAgTiO4", "space_group": "P4/nmm", "property": "lattice thermal conductivity", "of": {"temperature_K": 300}, "method": {"name": "harmonic phonons by finite displacements in r²SCAN", "program": "Our DFT code for the forces and phonopy 4.13 for the interpolation, with our own scripts for the force constants and sums", "known_error": "In our tests of r²SCAN, 11 of 136 crystals with a measured structure had an imaginary mode, and in 7 crystals whose lowest mode was at 20i to 73i cm⁻¹, VASP's lay within 9 cm⁻¹ of it."}, "notes": ["The remaining notes are on the crystal's structure and ground state.", "r²SCAN puts Cu's and Ag's filled d levels too high, so such a compound's gap is typically 0.8 to 1.5 eV too narrow, and can close."], "values": {"conductivity_W_per_m_K": null}, "structure": {"origin_choice": 2, "cell": {"a": 3.717, "c": 13.532}, "sites": [["Ag", "2c", 0.25, 0.25, 0.0759], ["La", "2c", 0.25, 0.25, 0.3923], ["Ti", "2c", 0.25, 0.25, 0.7739], ["O", "2c", 0.25, 0.25, 0.5692], ["O", "2c", 0.25, 0.25, 0.9046], ["O", "4f", 0.75, 0.25, 0.2649]], "relaxed_in": "r²SCAN", "starting_structure": "a measured one from the Crystallography Open Database"}, "ground_state": {"method": "r²SCAN", "program": "our DFT code", "energy_above_hull_meV_per_atom": 83, "magnetic_order": "none"}, "notes_on_the_results": {"notes": ["No conductivity was calculated, since the Boltzmann equation needs every phonon to be real.", "There are imaginary modes at 1 of the 6 wavevectors that were calculated. The lowest calculated mode is 14i cm⁻¹ at Z. It has 35% of its kinetic energy on La, 34% on Ag, 18% on O and 13% on Ti, and moves the atoms mostly perpendicular to c. So the crystal would probably distort at 0 K, unless zero-point motion prevents it. Heat can make such a structure stable, which harmonic phonons can't show. The interpolation between the waves goes down to 26i cm⁻¹, which may be its own error."]}, "run_times": {"this_property": ["Our DFT code, r²SCAN single point (14 atoms, 144 k-points): 18 s on 4 vCPUs (AMD EPYC).", "Our DFT code, r²SCAN single point, 40 runs: from 12 s (14 atoms, 144 k-points) to 48 s (28 atoms, 72 k-points) on 16 vCPUs (AMD EPYC), summing to 17 min.", "Our DFT code, r²SCAN DFPT permittivity and Born charges with their ground state (14 atoms, 72 k-points, further k-points of its own for the field's response): 14 s on 16 vCPUs (AMD EPYC).", "phonopy, phonon spectrum and thermal properties from given force constants (14 atoms): 2 s on 4 vCPUs (AMD EPYC).", "phonopy, phonon density of states from given force constants (14 atoms): 2 s on 4 vCPUs (AMD EPYC).", "Together these used 4.7 vCPU-hours."]}}